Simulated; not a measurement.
{"material": "amorphous Nb₂O₅ on GaAs", "family": "amorphous insulators on silicon, germanium and other cubic channels", "design": {"channel": "GaAs", "host": "Nb", "guest": null, "share": 0.3, "nitrogen": 0}, "what": "one periodic stack of amorphous Nb₂O₅ and GaAs(001), with two interfaces", "formula": "Ga48Nb36As40O102", "method": "A stack is periodic, with two abrupt interfaces on GaAs(001), and has no native oxide, interlayer, hydrogen or fixed charge. Both of the channel's faces end in Ga. The insulator has just enough extra anions to take the electrons of the faces' cut bonds. The insulator was melted and quenched between the faces by the learned potential PET-MAD, with every mass set to 25 u, under restraints that keep the channel whole, its back bonds free of anions, the anions apart and the film unpolarised. Then r²SCAN relaxed it for up to about eight steps at one k-point, with the channel's inner planes held, and lined up the two sides by the potentials at their atoms. The insulator's edges are medians over 6 cells of the glass alone, which PET-MAD quenched and r²SCAN relaxed. They are from PBE0 with 1/ε∞ of exact exchange, in one snapshot of PET-MAD's zero-point and 300 K vibrations. The channel's edges are HSE06's at r²SCAN's lattice, with the valence edge raised as spin–orbit coupling raises r²SCAN's. The code is our DFT code, but for the channel's lattice and spin–orbit shift and the glass's ε∞, which are VASP's.", "check_against_measurements": {"summary": "This method failed its check, against internal photoemission from one group on 12 channels and photoemission from seven groups on silicon. Between channels, a change in the insulator's conduction edge over the channel's valence edge was 0.68 eV off (root mean square), where 0.5 was allowed and predicting no change gives 0.70. A change of insulator was 0.69 eV off for electrons, against 0.64, and 0.87 for holes, against 0.92. Without silica, both were about twice as far off as predicting no change. Against internal photoemission, the conduction edges of insulators other than silica lay 0.5 eV too low on silicon, on average, and 0.5 eV too high on germanium. Barriers for holes were 0.7 eV too high on average, and Al₂O₃'s and HfO₂'s on silicon 0.9 to 2.3 eV too high. Nine of the alloy channels weren't compared, SiGe among them. The channel's gap, which the barrier for electrons subtracts, is unchecked, as are the density, the permittivity and the bonds.", "properties": {}}, "caveats": ["The potential feels no long-range field, and it sets where the ions near the interface end up, and so the interface's dipole. Melting eight pairs again in r²SCAN moved their mean barriers by up to 0.7 eV, and the standard errors leave that out.", "A stack has a gap if r²SCAN gives it over 0.3 eV at its one k-point. The others are averaged in, and the mean is unsound if they are the majority.", "By our own rule, a cell is partly crystallised if its cations' strongest Bragg peak is over half a perfect crystal's. Glassy ones have 0.15 to 0.4 of it, and some lie between.", "The hybrid's gaps of these glasses can miss those of real films by about 2 eV either way. Silica's is 9.9 eV against a measured 8.9 (Afanas'ev and Stesmans, 2000)."], "this_stack": {"electron_barrier_ev": 0.565, "hole_barrier_ev": 3.472, "r2scan_gap_at_one_k_point_ev": 1.129}, "mean_of_all_stacks": {"electron_barrier_ev": 0.616, "hole_barrier_ev": 3.42, "percent_with_a_gap": 90.0}, "partly_crystallised": false, "strongest_bragg_peak_of_the_cations": 0.286, "mean_atom_of_the_channel_faces": {"bonds_to_insulator_anions": 2.125, "bonds_to_insulator_cations": 0.0, "bonds_along_the_face": 0.0, "share_with_under_four_bonds": 0.0}, "largest_force_left_ev_angstrom": 0.139, "quench_ps": 13.8, "structure_from_learned_potential": {"lattice_angstrom": [[11.336, 0.0, 0.0], [0.0, 11.336, 0.0], [0.0, 0.0, 38.831]], "sites_fractional": [["Ga", 0.9725, 0.0056, 0.3649], ["Ga", 0.2743, 0.2891, 0.3676], ["Ga", 0.9766, 0.4693, 0.3638], ["Ga", 0.2659, 0.763, 0.366], ["Ga", 0.4883, 0.9863, 0.3631], ["Ga", 0.7791, 0.254, 0.3655], ["Ga", 0.4916, 0.4787, 0.3679], ["Ga", 0.7724, 0.7765, 0.3629], ["As", 0.1291, 0.3791, 0.3282], ["As", 0.374, 0.1337, 0.3321], ["As", 0.1181, 0.8775, 0.3335], ["As", 0.379, 0.6223, 0.331], ["As", 0.6316, 0.3708, 0.3316], ["As", 0.8785, 0.1307, 0.3234], ["As", 0.6273, 0.8778, 0.3267], ["As", 0.8742, 0.6238, 0.3303], ["Ga", 0.0078, 0.255, 0.2907], ["Ga", 0.2488, 0.0022, 0.2949], ["Ga", 0.0013, 0.7507, 0.2935], ["Ga", 0.2525, 0.5045, 0.2924], ["Ga", 0.5033, 0.2511, 0.2938], ["Ga", 0.7509, 0.0025, 0.2905], ["Ga", 0.4983, 0.7481, 0.2925], ["Ga", 0.746, 0.4998, 0.2931], ["As", 0.125, 0.125, 0.2555], ["As", 0.375, 0.375, 0.2555], ["As", 0.125, 0.625, 0.2555], ["As", 0.375, 0.875, 0.2555], ["As", 0.625, 0.125, 0.2555], ["As", 0.875, 0.375, 0.2555], ["As", 0.625, 0.625, 0.2555], ["As", 0.875, 0.875, 0.2555], ["Ga", 0.0, 0.0, 0.219], ["Ga", 0.25, 0.25, 0.219], ["Ga", 0.0, 0.5, 0.219], ["Ga", 0.25, 0.75, 0.219], ["Ga", 0.5, 0.0, 0.219], ["Ga", 0.75, 0.25, 0.219], ["Ga", 0.5, 0.5, 0.219], ["Ga", 0.75, 0.75, 0.219], ["As", 0.125, 0.375, 0.1825], ["As", 0.375, 0.125, 0.1825], ["As", 0.125, 0.875, 0.1825], ["As", 0.375, 0.625, 0.1825], ["As", 0.625, 0.375, 0.1825], ["As", 0.875, 0.125, 0.1825], ["As", 0.625, 0.875, 0.1825], ["As", 0.875, 0.625, 0.1825], ["Ga", 0.0, 0.25, 0.146], ["Ga", 0.25, 0.0, 0.146], ["Ga", 0.0, 0.75, 0.146], ["Ga", 0.25, 0.5, 0.146], ["Ga", 0.5, 0.25, 0.146], ["Ga", 0.75, 0.0, 0.146], ["Ga", 0.5, 0.75, 0.146], ["Ga", 0.75, 0.5, 0.146], ["As", 0.125, 0.125, 0.1095], ["As", 0.375, 0.375, 0.1095], ["As", 0.125, 0.625, 0.1095], ["As", 0.375, 0.875, 0.1095], ["As", 0.625, 0.125, 0.1095], ["As", 0.875, 0.375, 0.1095], ["As", 0.625, 0.625, 0.1095], ["As", 0.875, 0.875, 0.1095], ["Ga", 0.0078, 0.9944, 0.0731], ["Ga", 0.2471, 0.2475, 0.0703], ["Ga", 0.9999, 0.4969, 0.0699], ["Ga", 0.2416, 0.756, 0.0736], ["Ga", 0.5011, 0.0012, 0.0714], ["Ga", 0.7453, 0.2512, 0.0728], ["Ga", 0.5097, 0.4901, 0.0747], ["Ga", 0.7476, 0.7482, 0.0721], ["As", 0.1267, 0.375, 0.0298], ["As", 0.3794, 0.1231, 0.0326], ["As", 0.144, 0.8928, 0.0348], ["As", 0.3708, 0.6163, 0.044], ["As", 0.6448, 0.3911, 0.0372], ["As", 0.8717, 0.1117, 0.038], ["As", 0.621, 0.8678, 0.0338], ["As", 0.8647, 0.6257, 0.0318], ["Ga", 0.9715, 0.2504, 0.0014], ["Ga", 0.3339, 0.9801, 0.9846], ["Ga", 0.0037, 0.7669, 0.0071], ["Ga", 0.3085, 0.4751, 0.0004], ["Ga", 0.5113, 0.2699, 0.0048], ["Ga", 0.7825, 0.961, 0.0], ["Ga", 0.4739, 0.7377, 0.0034], ["Ga", 0.7182, 0.6011, 0.9829], ["O", 0.164, 0.0315, 0.8803], ["O", 0.1071, 0.6886, 0.9754], ["O", 0.6893, 0.3281, 0.7136], ["O", 0.4649, 0.164, 0.9072], ["O", 0.8027, 0.5643, 0.4402], ["O", 0.1886, 0.7893, 0.7002], ["O", 0.3475, 0.812, 0.9774], ["Nb", 0.2239, 0.9868, 0.4807], ["O", 0.0705, 0.7999, 0.7755], ["O", 0.9957, 0.8629, 0.8493], ["O", 0.029, 0.5526, 0.4025], ["Nb", 0.2171, 0.4549, 0.8958], ["Nb", 0.3787, 0.857, 0.43], ["O", 0.0584, 0.3047, 0.6321], ["O", 0.136, 0.6514, 0.5369], ["O", 0.6036, 0.329, 0.5809], ["Nb", 0.853, 0.8267, 0.9306], ["O", 0.9871, 0.0994, 0.4037], ["O", 0.6988, 0.1749, 0.9099], ["Nb", 0.2976, 0.1139, 0.9015], ["O", 0.7854, 0.4509, 0.6232], ["Nb", 0.4826, 0.2771, 0.6183], ["Nb", 0.0369, 0.7435, 0.5183], ["O", 0.0046, 0.0454, 0.6142], ["O", 0.8314, 0.3073, 0.9815], ["O", 0.8009, 0.4464, 0.5277], ["Nb", 0.8848, 0.2085, 0.8383], ["O", 0.7237, 0.1356, 0.3946], ["Nb", 0.5915, 0.2469, 0.8724], ["O", 0.9815, 0.3042, 0.8122], ["O", 0.7096, 0.7699, 0.4079], ["O", 0.9808, 0.7515, 0.9136], ["O", 0.2689, 0.576, 0.7247], ["O", 0.3824, 0.3841, 0.3857], ["O", 0.212, 0.7952, 0.6169], ["O", 0.1078, 0.877, 0.4924], ["Nb", 0.2426, 0.1399, 0.5643], ["O", 0.4304, 0.8031, 0.8402], ["Nb", 0.0295, 0.4898, 0.706], ["O", 0.36, 0.3612, 0.6448], ["Nb", 0.2337, 0.7075, 0.9478], ["O", 0.208, 0.8397, 0.9196], ["O", 0.4592, 0.2821, 0.7627], ["O", 0.7404, 0.2834, 0.8477], ["O", 0.8907, 0.3514, 0.3841], ["Nb", 0.9735, 0.212, 0.6081], ["O", 0.0559, 0.5878, 0.6644], ["Nb", 0.4996, 0.5056, 0.9365], ["Nb", 0.1457, 0.7248, 0.6572], ["O", 0.3353, 0.5739, 0.9605], ["Nb", 0.0258, 0.2694, 0.9184], ["O", 0.647, 0.8972, 0.8274], ["O", 0.5008, 0.1361, 0.6318], ["O", 0.5557, 0.9365, 0.9031], ["O", 0.3482, 0.8725, 0.4794], ["O", 0.1825, 0.2545, 0.406], ["Nb", 0.7599, 0.3498, 0.6647], ["O", 0.2089, 0.6158, 0.9055], ["Nb", 0.6388, 0.6487, 0.4356], ["O", 0.5134, 0.6239, 0.9097], ["O", 0.1639, 0.4404, 0.8517], ["O", 0.8668, 0.7054, 0.5249], ["O", 0.4923, 0.0032, 0.9704], ["O", 0.6765, 0.4688, 0.9559], ["O", 0.8563, 0.7652, 0.811], ["Nb", 0.0768, 0.898, 0.8919], ["O", 0.0246, 0.8486, 0.5613], ["Nb", 0.1891, 0.698, 0.7432], ["O", 0.1129, 0.1239, 0.4672], ["O", 0.7586, 0.9854, 0.4546], ["O", 0.2028, 0.2532, 0.9003], ["Nb", 0.0834, 0.9002, 0.6028], ["O", 0.0174, 0.6318, 0.4755], ["Nb", 0.0924, 0.4431, 0.8001], ["O", 0.3172, 0.7689, 0.7731], ["O", 0.0962, 0.2063, 0.5683], ["Nb", 0.3088, 0.469, 0.6783], ["Nb", 0.9597, 0.5233, 0.4445], ["Nb", 0.032, 0.7258, 0.8145], ["O", 0.5392, 0.9705, 0.4102], ["O", 0.8459, 0.9143, 0.3808], ["O", 0.5503, 0.4793, 0.7735], ["O", 0.6025, 0.3465, 0.65], ["O", 0.9662, 0.9727, 0.9173], ["O", 0.361, 0.2381, 0.5806], ["Nb", 0.7442, 0.5969, 0.5235], ["Nb", 0.5513, 0.3793, 0.7353], ["O", 0.8529, 0.0528, 0.824], ["O", 0.1737, 0.6054, 0.7911], ["O", 0.2609, 0.3795, 0.7936], ["O", 0.8709, 0.3356, 0.9159], ["O", 0.5554, 0.625, 0.9792], ["O", 0.6098, 0.209, 0.9679], ["Nb", 0.7322, 0.3147, 0.9436], ["O", 0.2757, 0.9992, 0.4336], ["O", 0.421, 0.3789, 0.9805], ["O", 0.0894, 0.419, 0.9276], ["O", 0.8587, 0.288, 0.5773], ["O", 0.9039, 0.8655, 0.9808], ["O", 0.9773, 0.1863, 0.8762], ["O", 0.2778, 0.0535, 0.9445], ["O", 0.6794, 0.5774, 0.5665], ["O", 0.6399, 0.6199, 0.4858], ["O", 0.182, 0.7473, 0.8423], ["Nb", 0.0564, 0.2128, 0.4316], ["O", 0.5073, 0.749, 0.4406], ["O", 0.4788, 0.3231, 0.8405], ["O", 0.3702, 0.0266, 0.8615], ["O", 0.2742, 0.0833, 0.5184], ["O", 0.1662, 0.3986, 0.6921], ["O", 0.0299, 0.1921, 0.959], ["O", 0.9836, 0.5605, 0.8165], ["O", 0.3731, 0.4302, 0.9063], ["Nb", 0.3202, 0.7075, 0.8173], ["O", 0.2689, 0.7481, 0.4149], ["Nb", 0.511, 0.9443, 0.8577], ["Nb", 0.7434, 0.4082, 0.5782], ["Nb", 0.4201, 0.4012, 0.8018], ["O", 0.5817, 0.1011, 0.8498], ["O", 0.3783, 0.8777, 0.3761], ["O", 0.2214, 0.0062, 0.5896], ["Nb", 0.5937, 0.0595, 0.9386], ["O", 0.8833, 0.4364, 0.6921], ["O", 0.7681, 0.703, 0.9484], ["O", 0.0333, 0.6316, 0.7307], ["O", 0.0518, 0.4213, 0.7547], ["O", 0.4571, 0.4524, 0.7032], ["O", 0.5759, 0.5444, 0.4052], ["O", 0.592, 0.372, 0.9079], ["O", 0.3923, 0.5568, 0.8205], ["O", 0.7321, 0.9778, 0.9535], ["O", 0.0143, 0.8202, 0.6416], ["Nb", 0.713, 0.9825, 0.4127], ["O", 0.992, 0.3579, 0.4521], ["Nb", 0.807, 0.8899, 0.8377], ["O", 0.8333, 0.2239, 0.6464], ["O", 0.2868, 0.6058, 0.6549], ["O", 0.7839, 0.8579, 0.8846]]}, "structure_after_r2scan": {"lattice_angstrom": [[11.336, 0.0, 0.0], [0.0, 11.336, 0.0], [0.0, 0.0, 38.831]], "sites_fractional": [["Ga", 0.9719, 0.002, 0.364], ["Ga", 0.2749, 0.2868, 0.3666], ["Ga", 0.9767, 0.4669, 0.3626], ["Ga", 0.2663, 0.7603, 0.3652], ["Ga", 0.4892, 0.9848, 0.362], ["Ga", 0.7803, 0.2518, 0.3657], ["Ga", 0.491, 0.4765, 0.3673], ["Ga", 0.7725, 0.7736, 0.3623], ["As", 0.1296, 0.3773, 0.3276], ["As", 0.3744, 0.132, 0.3315], ["As", 0.1184, 0.8756, 0.3333], ["As", 0.3794, 0.6203, 0.3306], ["As", 0.6324, 0.3689, 0.3318], ["As", 0.8785, 0.1298, 0.3232], ["As", 0.6282, 0.8757, 0.3261], ["As", 0.874, 0.6217, 0.3297], ["Ga", 0.0071, 0.2542, 0.2904], ["Ga", 0.2485, 0.001, 0.2945], ["Ga", 0.0011, 0.7503, 0.2932], ["Ga", 0.2523, 0.504, 0.292], ["Ga", 0.5032, 0.2509, 0.2935], ["Ga", 0.751, 0.0025, 0.2902], ["Ga", 0.4976, 0.747, 0.2922], ["Ga", 0.7451, 0.498, 0.2929], ["As", 0.125, 0.125, 0.2555], ["As", 0.375, 0.375, 0.2555], ["As", 0.125, 0.625, 0.2555], ["As", 0.375, 0.875, 0.2555], ["As", 0.625, 0.125, 0.2555], ["As", 0.875, 0.375, 0.2555], ["As", 0.625, 0.625, 0.2555], ["As", 0.875, 0.875, 0.2555], ["Ga", 0.0, 0.0, 0.219], ["Ga", 0.25, 0.25, 0.219], ["Ga", 0.0, 0.5, 0.219], ["Ga", 0.25, 0.75, 0.219], ["Ga", 0.5, 0.0, 0.219], ["Ga", 0.75, 0.25, 0.219], ["Ga", 0.5, 0.5, 0.219], ["Ga", 0.75, 0.75, 0.219], ["As", 0.125, 0.375, 0.1825], ["As", 0.375, 0.125, 0.1825], ["As", 0.125, 0.875, 0.1825], ["As", 0.375, 0.625, 0.1825], ["As", 0.625, 0.375, 0.1825], ["As", 0.875, 0.125, 0.1825], ["As", 0.625, 0.875, 0.1825], ["As", 0.875, 0.625, 0.1825], ["Ga", 0.0, 0.25, 0.146], ["Ga", 0.25, 0.0, 0.146], ["Ga", 0.0, 0.75, 0.146], ["Ga", 0.25, 0.5, 0.146], ["Ga", 0.5, 0.25, 0.146], ["Ga", 0.75, 0.0, 0.146], ["Ga", 0.5, 0.75, 0.146], ["Ga", 0.75, 0.5, 0.146], ["As", 0.125, 0.125, 0.1095], ["As", 0.375, 0.375, 0.1095], ["As", 0.125, 0.625, 0.1095], ["As", 0.375, 0.875, 0.1095], ["As", 0.625, 0.125, 0.1095], ["As", 0.875, 0.375, 0.1095], ["As", 0.625, 0.625, 0.1095], ["As", 0.875, 0.875, 0.1095], ["Ga", 0.0072, 0.9955, 0.0731], ["Ga", 0.247, 0.2484, 0.0705], ["Ga", 0.0012, 0.4972, 0.0704], ["Ga", 0.241, 0.7572, 0.0737], ["Ga", 0.5014, 0.0016, 0.0719], ["Ga", 0.7448, 0.2529, 0.0728], ["Ga", 0.509, 0.4916, 0.0747], ["Ga", 0.7486, 0.7486, 0.0724], ["As", 0.1284, 0.3772, 0.0299], ["As", 0.3824, 0.1264, 0.0329], ["As", 0.1471, 0.8974, 0.0348], ["As", 0.3696, 0.6178, 0.0441], ["As", 0.6475, 0.3964, 0.037], ["As", 0.8705, 0.1126, 0.0381], ["As", 0.6216, 0.8691, 0.034], ["As", 0.8684, 0.6274, 0.0323], ["Ga", 0.9734, 0.252, 0.0027], ["Ga", 0.3346, 0.9848, 0.9854], ["Ga", 0.0063, 0.7707, 0.008], ["Ga", 0.31, 0.4773, 0.0005], ["Ga", 0.5141, 0.2737, 0.0053], ["Ga", 0.7824, 0.9627, 0.0004], ["Ga", 0.4761, 0.7387, 0.0043], ["Ga", 0.7211, 0.6011, 0.9846], ["O", 0.1664, 0.0359, 0.8824], ["O", 0.1116, 0.6912, 0.9766], ["O", 0.6876, 0.3449, 0.7144], ["O", 0.4689, 0.1706, 0.9073], ["O", 0.8024, 0.5602, 0.4393], ["O", 0.1792, 0.7938, 0.6983], ["O", 0.3514, 0.816, 0.9781], ["Nb", 0.2219, 0.9863, 0.4769], ["O", 0.0711, 0.8082, 0.7754], ["O", 0.9992, 0.8643, 0.8503], ["O", 0.0297, 0.5517, 0.4012], ["Nb", 0.2212, 0.4654, 0.8962], ["Nb", 0.3842, 0.8568, 0.428], ["O", 0.0642, 0.3032, 0.6298], ["O", 0.1475, 0.6519, 0.5341], ["O", 0.6002, 0.3263, 0.582], ["Nb", 0.8541, 0.829, 0.9317], ["O", 0.984, 0.0982, 0.4024], ["O", 0.7018, 0.179, 0.9098], ["Nb", 0.2997, 0.1218, 0.9021], ["O", 0.7703, 0.4513, 0.6251], ["Nb", 0.4757, 0.2664, 0.6179], ["Nb", 0.0433, 0.7363, 0.5149], ["O", 0.0045, 0.0449, 0.6116], ["O", 0.8323, 0.3086, 0.9823], ["O", 0.7907, 0.4413, 0.5274], ["Nb", 0.891, 0.2138, 0.8391], ["O", 0.7221, 0.1329, 0.3944], ["Nb", 0.595, 0.2537, 0.873], ["O", 0.988, 0.3105, 0.8132], ["O", 0.709, 0.7669, 0.4073], ["O", 0.9832, 0.7555, 0.9148], ["O", 0.2551, 0.5783, 0.7217], ["O", 0.3829, 0.3809, 0.3852], ["O", 0.2135, 0.7998, 0.6162], ["O", 0.111, 0.8706, 0.4893], ["Nb", 0.2418, 0.142, 0.5602], ["O", 0.4308, 0.8166, 0.8364], ["Nb", 0.0292, 0.4925, 0.7066], ["O", 0.3576, 0.3579, 0.6435], ["Nb", 0.2377, 0.7134, 0.9493], ["O", 0.2072, 0.8474, 0.9222], ["O", 0.4634, 0.2923, 0.7632], ["O", 0.7475, 0.2877, 0.8492], ["O", 0.893, 0.3494, 0.3844], ["Nb", 0.9764, 0.2129, 0.6059], ["O", 0.0491, 0.5927, 0.6656], ["Nb", 0.5035, 0.51, 0.9374], ["Nb", 0.1408, 0.7276, 0.6554], ["O", 0.3382, 0.5782, 0.9609], ["Nb", 0.0301, 0.2791, 0.9194], ["O", 0.6528, 0.9065, 0.8281], ["O", 0.4791, 0.1233, 0.6305], ["O", 0.5574, 0.9434, 0.9015], ["O", 0.3556, 0.8839, 0.4773], ["O", 0.1801, 0.254, 0.4047], ["Nb", 0.7584, 0.3474, 0.6644], ["O", 0.2152, 0.6255, 0.9056], ["Nb", 0.6387, 0.6463, 0.4347], ["O", 0.5193, 0.6275, 0.9107], ["O", 0.1673, 0.4483, 0.8519], ["O", 0.875, 0.6931, 0.5257], ["O", 0.4931, 0.0061, 0.9694], ["O", 0.6807, 0.4721, 0.956], ["O", 0.8599, 0.7705, 0.8112], ["Nb", 0.0779, 0.9025, 0.8936], ["O", 0.0309, 0.8454, 0.5587], ["Nb", 0.1817, 0.7031, 0.7414], ["O", 0.1108, 0.1228, 0.4651], ["O", 0.7563, 0.9821, 0.4536], ["O", 0.2063, 0.2611, 0.9008], ["Nb", 0.0862, 0.9016, 0.5995], ["O", 0.0188, 0.6253, 0.4743], ["Nb", 0.0953, 0.4494, 0.8011], ["O", 0.3136, 0.7733, 0.77], ["O", 0.0942, 0.2059, 0.5657], ["Nb", 0.3009, 0.4669, 0.6757], ["Nb", 0.9594, 0.519, 0.4425], ["Nb", 0.0347, 0.732, 0.8143], ["O", 0.537, 0.9659, 0.4095], ["O", 0.8467, 0.9102, 0.3802], ["O", 0.543, 0.4961, 0.7715], ["O", 0.6013, 0.3176, 0.6513], ["O", 0.9667, 0.9771, 0.9184], ["O", 0.3602, 0.2367, 0.5783], ["Nb", 0.7446, 0.5954, 0.5235], ["Nb", 0.5472, 0.3917, 0.7344], ["O", 0.8604, 0.0568, 0.826], ["O", 0.1731, 0.6131, 0.7904], ["O", 0.2652, 0.3892, 0.794], ["O", 0.8748, 0.3411, 0.9174], ["O", 0.5581, 0.6254, 0.9803], ["O", 0.6125, 0.2106, 0.9682], ["Nb", 0.7346, 0.3173, 0.9446], ["O", 0.2672, 0.9933, 0.43], ["O", 0.4233, 0.3821, 0.9809], ["O", 0.0941, 0.429, 0.9283], ["O", 0.8592, 0.2967, 0.5787], ["O", 0.9057, 0.8695, 0.9816], ["O", 0.9825, 0.1937, 0.8771], ["O", 0.2816, 0.0632, 0.9453], ["O", 0.6821, 0.5769, 0.5674], ["O", 0.6442, 0.6228, 0.4859], ["O", 0.1868, 0.7563, 0.8409], ["Nb", 0.0531, 0.2125, 0.4296], ["O", 0.5076, 0.7457, 0.4405], ["O", 0.4884, 0.336, 0.8402], ["O", 0.3711, 0.0364, 0.8618], ["O", 0.2713, 0.0865, 0.515], ["O", 0.16, 0.3964, 0.6901], ["O", 0.0342, 0.201, 0.9597], ["O", 0.9869, 0.5656, 0.8177], ["O", 0.3761, 0.4365, 0.907], ["Nb", 0.3218, 0.7174, 0.8149], ["O", 0.2749, 0.7457, 0.4141], ["Nb", 0.5117, 0.9544, 0.8564], ["Nb", 0.7362, 0.4096, 0.5784], ["Nb", 0.4236, 0.412, 0.8018], ["O", 0.5803, 0.1114, 0.8485], ["O", 0.3791, 0.8752, 0.3743], ["O", 0.2209, 0.0078, 0.5856], ["Nb", 0.5955, 0.0628, 0.9384], ["O", 0.8875, 0.4323, 0.6927], ["O", 0.7717, 0.705, 0.9501], ["O", 0.0258, 0.6374, 0.7318], ["O", 0.0559, 0.4285, 0.7553], ["O", 0.4477, 0.4569, 0.7018], ["O", 0.5757, 0.5421, 0.4046], ["O", 0.5948, 0.3765, 0.9084], ["O", 0.3937, 0.5677, 0.8203], ["O", 0.7328, 0.9803, 0.9536], ["O", 0.0123, 0.8182, 0.638], ["Nb", 0.713, 0.9792, 0.4116], ["O", 0.9906, 0.3564, 0.4515], ["Nb", 0.8114, 0.8944, 0.8386], ["O", 0.8393, 0.226, 0.6467], ["O", 0.277, 0.6025, 0.652], ["O", 0.7874, 0.8621, 0.8854]]}, "definitions": "The barrier for holes is the channel's valence edge less the insulator's, and that for electrons is the insulator's conduction edge less the channel's. By our own rule, the glass's valence edge passes over one filled level for every 20 anions, which in oxides usually puts it 0.2 to 0.7 eV under the highest, and with nitrogen can put it further. Its conduction edge passes over up to as many empty levels that are spread over fewer than ten atoms.", "run_times": ["r²SCAN and HSE06 on the channel's crystal in our DFT code (8 atoms): 46 s on 16 vCPUs (Intel Xeon).", "melt, quench and vibrations of the glass with PET-MAD, 6 runs (98 atoms): 1,696 to 1,790 s each on 4 vCPUs (Intel Xeon).", "r²SCAN relaxation of the glass in our DFT code, 6 runs (98 atoms): 217 to 749 s each on 16 vCPUs (AMD EPYC, Intel Xeon).", "levels of the glass in our DFT code, once with HSE06 and twice with dielectric-dependent PBE0, 6 runs (98 atoms): 242 to 459 s each on 16 vCPUs (AMD EPYC).", "melt and quench of the insulator on the channel with PET-MAD, 10 runs (226 atoms): 1,109 to 1,940 s each on 16 vCPUs (AMD EPYC).", "r²SCAN relaxation of the stack in our DFT code, 10 runs (226 atoms): 314 to 863 s each on 16 vCPUs (AMD EPYC, Intel Xeon)."]}